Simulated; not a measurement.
{"formula": "Ca2LaAg", "space_group": "P4mm", "property": "Bader charges", "method": {"name": "r²SCAN, with Bader's analysis of the density", "program": "our DFT code", "known_error": "In our tests on over 100 crystals, our DFT code's and VASP's mean charges of an element differed by 0.01 e in the median, and by about 0.3 e at most, in perchlorates, where our DFT code's match a calculation with all the electrons."}, "notes": ["Sites are numbered by element in the order of the structure's list, and are given only where an element's atoms differ by 0.05 e or more.", "A range is over the atoms of one site, which the magnetic order or its distortion makes unlike.", "A Bader charge is not an oxidation state: in a salt it's usually smaller, and in an alloy it also counts how the atoms share the space.", "Our own script averages the atoms' charges, and gives any maximum of the density on a bond between two like atoms of a non-metal or metalloid to those atoms.", "Electrons between the atoms, as in an electride, count as an atom's unless the density has a maximum there.", "The remaining notes are on the crystal's structure and ground state.", "r²SCAN can give a metal moments that are too large, or that the real one lacks, and can choose the wrong order."], "caution": "The crystal's structure or ground state is in some doubt; see the notes after the results.", "structure": {"cell": {"a": 3.779, "c": 9.587}, "sites": [["Ca", "1a", 0, 0, 0], ["Ca", "1b", 0.5, 0.5, 0.3156], ["La", "1a", 0, 0, 0.6183], ["Ag", "1b", 0.5, 0.5, 0.8171]], "relaxed_in": "r²SCAN", "starting_structure": "a calculated one from the Alexandria database"}, "values": {"mean_charges_e": {"Ca": 0.8, "La": 0.19, "Ag": -1.79}, "charges_of_unlike_sites_e": {"Ca1": 1.13, "Ca2": 0.47, "La": {"from": 0.14, "to": 0.24}}, "mean_basin_volumes_Å3": {"Ca": 26.9, "La": 42.3, "Ag": 40.8}}, "ground_state": {"method": "r²SCAN", "program": "our DFT code", "energy_above_hull_meV_per_atom": 55, "magnetic_order": "ferromagnetic", "kind_of_order_is_decided_in_this_method": false}, "notes_on_the_results": {"notes": ["The remaining notes are on the crystal's structure and ground state.", "In its magnetic order, a distortion shifts atoms by up to 0.06 Å, which is averaged out in the structure that is given."]}, "run_times": {"this_property": ["Our DFT code, r²SCAN single point with Bader charges (8 atoms, 800 k-points, spin-polarised): 23 min on 16 vCPUs (Intel Xeon)."]}}